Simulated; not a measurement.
{"formula": "Lu3InN", "space_group": "Pm-3m", "property": "phonon-limited electrical resistivity", "method": {"name": "Harmonic phonons and their coupling to the electrons by linear response in r²SCAN, without spin–orbit coupling, and then the Boltzmann equation, whose result our own script scales to the converged plasma energy", "program": "dft", "known_error": "In our tests it gave 0.35 to 1.6 times the measured resistivities of 37 compounds, and typically 0.85 times."}, "notes": ["The mesh of phonons stands for a supercell 14 Å wide. The electrons' smearing of 0.4 eV, with which the phonons were calculated, can hide a weak charge-density wave. For the sums over the Fermi surface, the phonons and their coupling were interpolated onto a much denser mesh.", "The wire is a square one along an edge of the cubic cell, whose walls scatter every electron diffusely. Wires in other directions may differ: in our two tests on cubic metals, they gave up to 7% more in NiAl, and about twice as much in ReO₃.", "In our tests on 20 superconductors, λ in r²SCAN was typically 1.5 times the value inferred from experiment."], "caution": "Some of these results are doubtful; see the notes after them.", "structure": {"cell": {"a": 4.656}, "sites": [["Lu", "3c", 0, 0.5, 0.5], ["In", "1a", 0, 0, 0], ["N", "1b", 0.5, 0.5, 0.5]], "relaxed_in": "r²SCAN", "starting_structure": "a measured one from the Crystallography Open Database"}, "values": {"resistivity_300K_microohm_cm": 23, "resistivity_rise_300K_percent_per_K": 0.38, "resistivity_77K_microohm_cm": 3.7, "resistivity_of_8nm_wire_along_best_of_three_axes_300K_microohm_cm": 52, "current_weighted_mean_free_path_300K_nm": 9.8, "drude_lifetime_300K_fs": 19, "electronic_thermal_conductivity_by_wiedemann_franz_300K_W_per_m_K": 32, "plasma_energy_eV": 3.4, "root_mean_square_fermi_speed_1e6_m_per_s": 0.49, "states_of_both_spins_at_fermi_level_per_eV_per_atom": 0.37, "electron_phonon_coupling_lambda": 0.22, "transport_electron_phonon_coupling": 0.24, "phonon_energy_below_which_half_of_the_transport_coupling_lies_meV": 15, "phonon_energy_below_which_half_of_the_resistivity_at_77K_lies_meV": 12}, "ground_state": {"method": "r²SCAN", "program": "dft", "energy_above_hull_meV_per_atom": 0, "magnetic_order": "none"}, "notes_on_the_results": {"notes": ["In μΩ cm, the resistivity is 1207 times the transport coupling, λ_tr, over the square of the plasma energy in eV, times 0.93 for how fully 300 K excites the phonons, and times 0.98 for the rest: the current favours the states that scatter least, and the bands change within kT of the Fermi level. The rise with temperature and the value at 77 K are by Ziman's formula, which at 77 K lay 10 to 80% above the full Boltzmann equation in our tests.", "The mean free path isn't scaled to the converged plasma energy, and its convergence with the mesh for the Fermi surface wasn't checked. With an eighth of the points on the mesh for the Fermi surface, the resistivity comes out within 1%, and the wire's differs by under 1%. The full mesh's density of states is within 3% of the converged one. The phonons' own mesh wasn't refined. The phonons were calculated directly at none of the wavevectors that would double the primitive cell, so an instability there could be missed."]}, "run_times": {"this_property": ["r²SCAN single point, 2 runs (5 atoms): 3 s (5×5×5 k-mesh) and 4 s (864 k-points) on 4 vCPUs.", "r²SCAN relaxation (5 atoms, 500 k-points, 2 steps): 9 s on 4 vCPUs (Intel Xeon Platinum 8488C).", "r²SCAN DFPT electron–phonon coupling with its ground state, Boltzmann resistivity and Eliashberg equations (5 atoms, 6×6×6 k-mesh, 3×3×3 q-mesh, 18×18×18 fine k- and q-mesh): 2.6 min on 16 vCPUs (AMD EPYC).", "Together these used 42 vCPU-minutes."]}}